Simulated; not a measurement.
{"formula": "CsHgBr3", "space_group": "Pm-3m", "property": "orbital make-up of the electronic states", "method": {"name": "r²SCAN+rVV10, with Löwdin's projections of the states", "program": "our DFT code", "known_error": "In our tests on 61 crystals, our DFT code and VASP agreed within 0.05 eV on a centre and 1 point on a share nine times in ten, but another choice of orbitals often changes a share by 10 to 60% of itself, and typically moves a centre by 0.1 eV, or by 0.3 for an early metal's d and 0.7 for a metal's p."}, "notes": ["Our DFT code projects the states on free atoms' orbitals, made orthogonal by Löwdin's method, and our own script averages over energy, so counts and shares are approximate.", "A shell's centre is the mean energy of the middle 80% of its filled states, over all its element's atoms, and its marks are the means around their 10% and 90% points. Its count includes its share of the bonds, so a formally empty shell has one too.", "Energies are from the Fermi level, and states are counted down to −17 eV. A shell may have gaps between its marks, so its centre is a mean and needn't be a level. Weight in a distant band can pull a mark far out, and the centre too.", "Densities of states are of both spins, and are converged to about 5%, except beside narrow peaks and in dips. Those at the Fermi level are averaged over about 0.1 eV, so beside a steep edge they take in its tail.", "The empty d shell of Cs isn't projected on, though those of Ca, Sr and Ba are. So the other atoms' figures take in part of that weight, and can read up to about a fifth higher than they would beside one of those three.", "The rest of the states lies in shells that aren't named, such as most elements' outer s, or in no orbital, as between the atoms. Most metals' empty p shells aren't projected on, so their neighbours' counts and shares take in part of that weight.", "These states are calculated without spin–orbit coupling, which would split Br 4p, Cs 5p and Hg 5d.", "The remaining notes are on the crystal's structure and ground state.", "A real form can lie above another if it is made at high pressure or temperature. DFT can also misrank two forms, as r²SCAN puts rutile above anatase, and hcp Co above bcc."], "values": {"filled_shells": {"Cs 5p": {"electrons_per_atom": 6.0, "centre_eV": -7.15, "lower_mark_eV": -7.2, "upper_mark_eV": -7.1}, "Hg 5d": {"electrons_per_atom": 10.0, "centre_eV": -6.14, "lower_mark_eV": -6.7, "upper_mark_eV": -5.0}, "Br 4p": {"electrons_per_atom": 5.6, "centre_eV": -1.73, "lower_mark_eV": -4.3, "upper_mark_eV": -0.8}}, "states_at_the_fermi_level_per_eV_per_atom": 0.14, "mean_states_per_eV_per_atom_in_ranges_from_the_fermi_level": {"−1.5 to 0 eV": 1.1, "−0.3 to 0 eV": 0.26, "0 to 0.3 eV": 0.04, "0 to 1.5 eV": 0.042}, "shares_at_the_fermi_level_percent": {"Br 4p": 79, "Hg 5d": 14, "the rest": 7}, "states_at_the_fermi_level_per_eV_per_atom_of_its_element": {"Hg 5d": 0.099, "Br 4p": 0.19}}, "structure": {"cell": {"a": 5.55}, "sites": [["Cs", "1a", 0, 0, 0], ["Hg", "1b", 0.5, 0.5, 0.5], ["Br", "3c", 0, 0.5, 0.5]], "relaxed_in": "r²SCAN+rVV10", "starting_structure": "a calculated one from the Materials Project"}, "ground_state": {"method": "r²SCAN+rVV10", "program": "our DFT code", "energy_above_hull_meV_per_atom": 15, "magnetic_order": "none"}, "notes_on_the_results": {"notes": ["Within 1.5 eV of the Fermi level the density of states, per eV and atom and averaged over about 0.1 eV, is highest (2.19) at −1.35 eV. It stays above half of that from −2.18 to −0.78 eV, which reaches beyond those 1.5 eV. Within 1.5 eV of the Fermi level it is lowest (0.023) at +0.25 eV.", "The remaining notes are on the crystal's structure and ground state.", "The crystal lies 15 meV per atom above another structure of this formula, one from the Materials Project in space group C2/c."]}, "run_times": {"this_property": ["Our DFT code, r²SCAN+rVV10 single point with density of states (5 atoms, 7×7×7 k-mesh, 12×12×12 k-mesh for the density of states): 18 s on 4 vCPUs (AMD EPYC)."]}}